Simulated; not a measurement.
{"formula": "CaZn7O8", "space_group": "P3m1", "property": "elastic stiffness", "method": {"name": "r²SCAN, from the stresses under strains of about 1% with the atoms relaxed, at 0 K", "program": "dft", "known_error": "In our tests of r²SCAN on semiconductors and insulators without moments, the bulk modulus was typically 6% from the measured one (167 crystals), and the shear modulus 4%, mostly too high (57)."}, "notes": ["The constants are the independent ones, in Voigt's notation, with x along a and y in the plane of a and b.", "The first three moduli are a polycrystal's, as Hill's means of Reuss's and Voigt's bounds, and they give the sound speeds and the Debye temperature. The hydrostatic bulk modulus is a single crystal's, in the limit of zero pressure. The minimum conductivity is Cahill's estimate of what vibrations alone would carry in the same solid fully disordered, at high temperature, and isn't the crystal's.", "An elastically stable crystal can still have unstable vibrations.", "The remaining notes are on the crystal's structure and ground state.", "The gap of an oxide of Zn, Cd, In or tetravalent Sn in r²SCAN is often half the real one."], "values": {"bulk_modulus_GPa": 136, "shear_modulus_GPa": 35.6, "young_modulus_GPa": 98.2, "poisson_ratio": 0.38, "elastically_stable": true, "elastic_constants_GPa": {"C11": 188, "C12": 120, "C13": 107, "C33": 184, "C44": 34.5, "C14": 1.9}, "density_g_per_cm3": 5.24, "hydrostatic_bulk_modulus_GPa": 136, "bulk_modulus_bounds_GPa": [136, 137], "shear_modulus_bounds_GPa": [35.4, 35.7], "universal_anisotropy_index": 0.04, "bulk_over_shear_modulus": 3.84, "young_moduli_along_x_y_z_GPa": [99.3, 99.3, 109], "linear_compressibilities_along_x_y_z_per_TPa": [2.27, 2.27, 2.79], "longitudinal_sound_speed_km_per_s": 5.92, "transverse_sound_speed_km_per_s": 2.6, "mean_sound_speed_km_per_s": 2.94, "debye_temperature_K": 378, "minimum_lattice_thermal_conductivity_W_per_m_K": 1.2}, "structure": {"cell": {"a": 6.603, "c": 5.249}, "sites": [["Ca", "1a", 0, 0, 0], ["Zn", "1b", "1/3", "2/3", 0.4979], ["Zn", "3d", 0.5001, 0.4999, 0.9969], ["Zn", "3d", 0.8285, 0.1715, 0.5015], ["O", "1a", 0, 0, 0.4311], ["O", "1b", "1/3", "2/3", 0.88], ["O", "3d", 0.4987, 0.5013, 0.3769], ["O", "3d", 0.8196, 0.1804, 0.8735]], "relaxed_in": "r²SCAN", "starting_structure": "a calculated one, made by putting other elements into a structure from the Materials Project or the Crystallography Open Database and relaxing it with the learned potential PET-OMat"}, "ground_state": {"method": "r²SCAN", "program": "dft", "energy_above_hull_meV_per_atom": 39, "magnetic_order": "none"}, "run_times": {"this_property": ["r²SCAN relaxation in a fixed cell for the elastic constants (16 atoms, 150 k-points, 4 steps): 4 s on one H100 GPU.", "r²SCAN relaxation in a fixed cell for the elastic constants, 4 runs (16 atoms, 150 k-points): from 32 s (3 steps) to 78 s (4 steps) on 4 vCPUs (Intel Xeon), summing to 3.9 min.", "Together these used 16 vCPU-minutes and 4 s of an H100."]}}